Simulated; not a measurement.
{"formula": "PdPt4Au2", "space_group": "Cmmm", "property": "Mössbauer parameters", "of": {"nucleus": "197Au"}, "method": {"name": "r²SCAN", "program": "dft", "known_error": "Those of linear gold(I) were 11 to 38% too small, and those of square-planar gold(III) up to 1.9 mm/s off, most of all where the measured one is near zero."}, "notes": ["Spin–orbit coupling is left out, which can move the gradients at and beside Pt and Au. In our tests it moved some heavy elements' by next to nothing, and Bi's in Bi₂Se₃ by over half."], "structure": {"cell": {"a": 2.794, "b": 28.907, "c": 2.781}, "sites": [["Pd", "2a", 0, 0, 0], ["Pt", "4i", 0, 0.1347, 0], ["Pt", "4j", 0, 0.4331, 0.5], ["Au", "4j", 0, 0.2922, 0.5]], "relaxed_in": "r²SCAN", "starting_structure": "a calculated one from the Alexandria database"}, "values": {"sites": {"Au": {"isomer_shift_mm_per_s": null, "quadrupole_splitting_mm_per_s": 0.28, "Vzz_1e21_V_per_m2": 2.6, "asymmetry": 0.42, "Vzz_axis": "along c (towards a neighbouring Au)"}}}, "ground_state": {"method": "r²SCAN", "program": "dft", "energy_above_hull_meV_per_atom": 67, "magnetic_order": "none"}, "notes_on_the_results": {"notes": ["The parameters are for atoms at rest. Velocities are for the γ ray of 77.3 keV. The splitting has the sign of eQVzz, for the ground level's tabulated quadrupole moment Q of +547 mb (Stone, IAEA, INDC(NDS)-0833, 2021).", "At Au the isomer shift comes out as −0.26 mm/s.", "By Löwdin's projections in the DFT code, Au's d orbitals hold 9.73 electrons, and dxy + dx²−y² − (dxz + dyz)/2 − dz² is −0.02, with z along the axis of Vzz. These counts move charge from anions to cations, so they compare only between sites with like neighbours, and to about 0.03 electron. A positive imbalance makes Vzz more positive, but uneven p orbitals, which aren't counted, often outweigh it.", "The isomer shift is against a source in Pt, from the density at the nucleus by a straight line that is fitted to the measured shifts of 12 sites. It misses those by nearly a fifth of their range, so the shift isn't given as a value."]}, "run_times": {"this_property": ["r²SCAN single point with electric field gradients (7 atoms, 3,360 k-points): 1.8 min on 4 vCPUs (Intel Xeon).", "r²SCAN single point with electric field gradients on a coarser k-mesh as a check (7 atoms, 1,824 k-points): 2.0 min on 4 vCPUs (Intel Xeon).", "r²SCAN single point (7 atoms, 784 k-points): 42 s on 4 vCPUs (AMD EPYC).", "Together these used 18 vCPU-minutes."]}}